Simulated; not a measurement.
{"formula": "AlVTe2O8", "space_group": "P2_1/c", "property": "the paramagnet's gap, local moments and mass enhancement, from its d electrons' repulsion", "method": {"name": "DFT+DMFT, starting from the crystal as relaxed in r²SCAN+rVV10", "program": "w2dynamics 1.1.5; Quantum ESPRESSO 7.5; TRIQS 4.0.2", "settings": {"double_counting": "following", "bands": "pbesol", "kelvin": 600, "anion_u": true}, "run_in": "PBEsol+DMFT at 600 K", "by_quantity": ["band gap: PBEsol+DMFT at 600 K, paramagnetic"], "in_general": "Dynamical mean-field theory solves open d shells' density–density repulsion by quantum Monte Carlo, without magnetic order, spin–orbit coupling or correlations between atoms. It starts from DFT, with a fixed U lowering anions' p levels. U is from linear response (±0.5 eV), and J 70% of the atom's. Gaps are mostly within 1 eV of measurement (Fe₂O₃'s is nearly doubled), γ within about threefold. Some Mott insulators stay metallic. This calculation starts from PBEsol's bands. In our tests its gaps on r²SCAN's and PBEsol's bands differed by up to about 0.8 eV, either way. On r²SCAN's its γ was lower in 9 of 10 metals, typically by 15%, and so further below measurement in 8. On r²SCAN's bands over a third of the high-spin oxides of Mn, Fe and Co didn't settle, and so got no values. On PBEsol's, the fluoride MnF₂'s gap is 2 to 4 eV too narrow. Quantum ESPRESSO gives the bands and U. TRIQS gives the orbitals and lattice sums, and w2dynamics the Monte Carlo, which TRIQS repeats. Our own scripts run the loop, fit the self-energy, and derive gaps, masses and γ.", "caveats": ["A broad band may give none, though it holds many states. The gap is found from a self-energy that is continued from imaginary frequencies, so gaps that differ by under about 0.4 eV may differ only by noise.", "Hund's coupling, the double counting and the use of a U on anions were chosen here to suit measured gaps, masses and heat capacities, perhaps including this crystal's."]}, "values": {"paramagnet's_state_by_DMFT_(insulator_semimetal_bad_metal_damped_metal_or_Fermi_liquid)": "insulator", "paramagnet's_gap_by_DMFT_in_eV": 2.6, "magnetic_ions'_share_of_the_states_at_the_poorer_edge_of_the_gap_by_DMFT_taken_as_0_if_there_is_no_gap_or_a_wide_band_sets_it_in_%": 0, "mass_enhancement_by_DMFT": null, "electronic_heat_capacity_coefficient_γ_by_DMFT_per_formula_unit_in_mJ/(mol_K²)": null, "paramagnet's_largest_lasting_local_moment_along_one_axis_by_DMFT_in_μB": 0.1, "largest_instantaneous_local_moment_along_one_axis_by_DMFT_in_μB": 1.48}, "structure": {"cell": {"a": 7.846, "b": 4.8, "c": 17.574, "beta": 113.23}, "sites": [["Al", "4e", 0.011, 0.2498, 0.1758], ["V", "4e", 0.2766, 0.2272, 0.4288], ["Te", "4e", 0.205, 0.6723, 0.0675], ["Te", "4e", 0.3339, 0.7373, 0.7796], ["O", "4e", 0.0332, 0.0798, 0.5796], ["O", "4e", 0.0989, 0.0449, 0.9008], ["O", "4e", 0.0991, 0.5689, 0.2501], ["O", "4e", 0.2226, 0.5675, 0.8624], ["O", "4e", 0.2342, 0.0769, 0.2148], ["O", "4e", 0.3335, 0.1094, 0.5336], ["O", "4e", 0.3738, 0.6116, 0.1795], ["O", "4e", 0.4522, 0.1234, 0.9196]], "relaxed_in": "r²SCAN+rVV10", "starting_structure": "a measured one from the Crystallography Open Database"}, "notes_on_the_results": {"notes": ["DFT+DMFT of the paramagnet at 600 K, by w2dynamics and TRIQS on Quantum ESPRESSO's PBEsol bands without spin. A fixed U, from linear response in other compounds, acts on the p shells: 8 eV on O and 2 eV on Te. The d shells have U from linear response and J at 70% of the free atom's: 5.4 and 0.64 eV for V.", "The paramagnet is an insulator, with a gap of 2.6 eV, where the bands have a gap of 2.5 eV. In their nearest 0.5 eV, the main bodies of states are 2% V d on the filled side and 73% V d on the empty one.", "V's d shell holds 2.62 electrons with its share of the bonds (2.83 in the bands), and that number fluctuates by ±1.02. Electrons in each orbital, lowest level first: e 0.46; e 0.49; t₂ 0.53; t₂ 0.56; t₂ 0.58.", "V's moment is 1.48 μB at any instant, as a root mean square along one axis, and 0.06 μB of that lasts rather than being screened. Its d states peak at about −4.3, +1.7 and +2.8 eV from the middle of the gap. Peaks that lie over 1 eV away are rough, and may merge. A broad band may give none, though it holds many states. The gap is found from a self-energy that is continued from imaginary frequencies, so gaps that differ by under about 0.4 eV may differ only by noise."]}, "run_times": {"this_calculation": ["Quantum ESPRESSO, DFPT@PBEsol linear-response Hubbard U with its ground state (48 atoms, 1 perturbed atom, coarse k- and q-meshes): 35 min on 16 vCPUs (AMD EPYC)."]}}